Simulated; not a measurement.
{"formula": "CuAl", "space_group": "P6/mmm", "property": "optical response and colour of a metal", "method": {"name": "r²SCAN", "program": "dft", "known_error": "In our tests on 21 metals, its reflectance near 633 nm missed the measured one by 4 percentage points in the median, but by 19 to 28 in copper, TiN and AuAl₂, and in an earlier test by 38 in VN."}, "notes": ["The spectrum is that of independent particles, without local fields or spin–orbit coupling. The free electrons' damping isn't calculated, but taken as 0.1 eV. The transitions between bands are smeared by 0.1 eV, and their lifetimes, which would smooth peaks and dips, are left out.", "A reflectance is a flat surface's at normal incidence, and the colour is that of its mirror reflection in daylight. They and ε are means over polarisations. The film is free-standing and has that mean ε, and the sunlight is AM1.5G. The sphere is far smaller than the wavelength, and a value for a range is a mean over photon energy. The dip is the lowest clear local minimum from 390 to 750 nm, and its place is only rough.", "r²SCAN puts the filled d bands of Cu too high, so any transitions from them begin too low, in a true metal by some tenths of an eV.", "The lowest plasmon is taken as the first energy at which ε₁ rises through zero with an ε₂ under 2, or under 5 if that zero is sharp. The strongest peak of energy loss can lie far higher. Over 8 eV ε₁ often grazes zero, so the plasmon can be many eV wide, and another zero could have counted. Its energy hasn't been tested against measurement."], "caution": "The crystal's structure or ground state is in some doubt; see the notes after the results.", "values": {"unscreened_plasma_energy_of_free_electrons_eV": 6.44, "least_unscreened_plasma_energy_over_polarisations_eV": 5.82, "polarisation_of_plasmon_and_onset": "along c", "lowest_plasmon_eV": 15.15, "interband_onset_eV": null, "reflectance_percent": {"450 nm": 52, "550 nm": 53, "633 nm": 63, "650 nm": 66}, "permittivity_at_633_nm": {"ε1": -9.4, "ε2": 13}, "dip_in_reflectance": {"wavelength_nm": 440, "reflectance_percent": 51}, "interband_ε2": {"0.5 eV": 29, "0.75 eV": 34, "1 eV": 44, "1.25 eV": 29, "1.5 eV": 24, "2 eV": 12, "3 eV": 16, "5 eV": 5.4}, "plasmonic_quality_−ε1/ε2_at_633_nm": 0.71, "colour_CIELAB": {"L*": 79, "a*": 4, "b*": 3, "C*": 5}, "sunlight_absorbed_by_an_opaque_piece_percent": 32, "daylight_through_a_10_nm_film_percent": 30, "width_of_hyperbolic_range_eV": 0.0, "absorption_of_a_small_sphere_in_water_um2_per_um3": {"400 to 700 nm": 17, "700 to 1350 nm": 3.9}, "mean_interband_ε2_from_800_to_2500_nm": 33}, "structure": {"cell": {"a": 4.986, "c": 4.147}, "sites": [["Cu", "3f", 0.5, 0, 0], ["Al", "1a", 0, 0, 0], ["Al", "2d", "1/3", "2/3", 0.5]], "relaxed_in": "r²SCAN", "starting_structure": "a calculated one from the Open Quantum Materials Database"}, "ground_state": {"method": "r²SCAN", "program": "dft", "energy_above_hull_meV_per_atom": 73, "magnetic_order": "none"}, "notes_on_the_results": {"notes": ["The free electrons' plasma energy is 6.44 eV (5.8 across c and 7.5 along c). The plasmon is given for light polarised along c, where the crystal conducts best. That polarisation's ε₁ first rises through zero at 2.10 eV, but with an ε₂ of 11 that is too damped to count as a plasmon. The lowest zero that is sharp, or has little loss, is the plasmon at 15.15 eV.", "Up to 8 eV, the mean ε₂ of the transitions between bands has local peaks of 44 at 1.0 eV and 18 at 3.2 eV. For light polarised along c, the ε₂ of the transitions between bands is already over 1 at 0.3 eV, the lowest energy that is looked at, so no onset is given. A clear window, in which it stays under 1 just above the plasmon, is looked for only where the plasmon lies under 5 eV.", "At 633 nm, by axis, ε is −12 + 15i across c and −4.2 + 10i along c. Depending on the polarisation, it reflects 69% across c and 53% along c, a contrast of 15 points by the unrounded values.", "The absorption of a small sphere of it in water has no strong, clear peak between 0.5 and 5 eV, but rises to 98 μm² per μm³ by 5 eV. The sphere's plasmon needs ε₁ near −3.5 and a small ε₂.", "From 2.11 eV to 2.62 eV, ε₁ is negative for one polarisation and positive for another, and that is the widest of several such stretches. But to count as hyperbolic it has to be larger in size than ε₂ in both, and no such range is 0.05 eV wide. Within that stretch it comes nearest at 2.28 eV, where ε is −5.6 + 13i across c and 3.6 + 15i along c.", "The remaining notes are on the crystal's structure and ground state.", "The crystal lies 73 meV per atom above another structure of this formula, a measured one (COD 9017528) in space group C2/m."]}, "run_times": {"this_property": ["r²SCAN single point with independent-particle optics (6 atoms, 891 k-points, 62 bands, k·p interpolation between the k-points): 37 s on 4 vCPUs (AMD EPYC)."]}}